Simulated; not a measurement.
{"formula": "In2GeS4", "space_group": "Pnma", "property": "point defect", "of": {"defect": "interstitial S"}, "method": {"name": "HSE06 supercell at one k-point, with the atoms held where r²SCAN left them after a search in PBEsol, and corrected for its size", "program": "VASP 6.6.1, with our DFT code for the band gap and the permittivities, and pydefect 0.10.1 for the correction"}, "notes": ["Charges from 0 to −2 were calculated, in a supercell of 84 atoms whose images lie 11.7 Å apart. There, at one mean-value k-point, away from Γ, VASP relaxed nine defect structures with PBEsol, and then, with r²SCAN, the best at each charge that the defect held. A relaxation stops, often at its first step in the second functional, once it is predicted to gain under 4 meV more in the first or 8 meV in the second, and that gain is counted. One that runs out of steps may have up to 50 meV left. The size correction (after Kumagai and Oba) uses a static permittivity of 13 to 21 by axis.", "Only its likeliest places were calculated, so a lower one may have been missed. Only the nearest neighbours are listed, so longer bonds may be left out."], "structure": {"cell": {"a": 12.707, "b": 3.891, "c": 12.839}, "sites": [["In", "4c", 0.0711, 0.25, 0.0955], ["In", "4c", 0.1247, 0.25, 0.6371], ["Ge", "4c", 0.3189, 0.25, 0.8662], ["S", "4c", 0.0889, 0.25, 0.4478], ["S", "4c", 0.265, 0.25, 0.1877], ["S", "4c", 0.3803, 0.25, 0.4741], ["S", "4c", 0.4673, 0.25, 0.7421]], "relaxed_in": "r²SCAN", "starting_structure": "a guess, made by putting other elements into another crystal's structure, and relaxing or resizing it with learned potentials"}, "values": {"host_band_gap_eV": 1.29, "stable_charges": [0], "further_charges_may_be_stable": true, "transition_levels": []}, "ground_state": {"method": "r²SCAN", "program": "our DFT code", "energy_above_hull_meV_per_atom": 43, "magnetic_order": "none"}, "notes_on_the_results": {"notes": ["VASP then ran HSE06 on two of the defect's structures and on the perfect cell, with the atoms held. Those are the states that were stable in r²SCAN or might become so, and the hybrid hasn't tested any other charge. The valence-band top is the perfect cell's highest level, moved by r²SCAN's step from its k-point to the true top, and the gap of 1.3 eV is HSE06's by our DFT code.", "The defect is neutral at every Fermi level, with no level found in the gap. No positive state was found to be stable in the gap. No negative state was found to be stable in the gap (though the crossing (0/−2) lies only 0.31 eV inside the conduction band).", "Counting from the valence-band top, the study from r²SCAN's energies, in the same gap, has no level in the gap.", "At a charge of 0, it has 1 S at 2.01 Å, and one S atom has moved 0.9 Å away from it.", "No run was made at a positive charge, since the search stops where PBEsol shows no level of the defect's own for more holes, so such a state isn't ruled out.", "The remaining notes are on the crystal's structure and ground state.", "At its size, the gap in r²SCAN is typically 20 to 40% too narrow, by our tests, and can be under half the real one."], "on_the_method": {"known_error": "This sort of defect wasn't checked systematically, but donors' levels deeper than 0.1 eV were 0.3 eV from measured ones on average, and anion vacancies' 0.5 eV."}}, "run_times": {"this_property": ["Our DFT code, r²SCAN single point (28 atoms, 20 k-points): 21 s on 4 vCPUs (AMD EPYC).", "Our DFT code, HSE06 single point (28 atoms, 24 k-points): 3.4 min on 32 vCPUs (AMD EPYC).", "Our DFT code, r²SCAN single point with band energies (28 atoms, 32 k-points, bands at 4 k-points): 24 s on 4 vCPUs (AMD EPYC).", "Our DFT code, r²SCAN DFPT Γ-point phonons, permittivity and Born charges with their ground state (28 atoms, 40 k-points, 176-point k-mesh for the density and further k-points of its own for the field's response): 5.3 min on 16 vCPUs (AMD EPYC).", "pydefect, finite-size charge corrections, 6 runs: 2 to 4 s each on 4 vCPUs (Intel Xeon), summing to 15 s.", "Its runs, timed or not, include those on the perfect crystal, and the semilocal search for the defect's structures."]}}